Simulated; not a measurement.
{"reaction": "Hf(MeCp)(OH)3 → Hf(MeCp)(OH)2 + OH", "what": "Loss of OH from trihydroxo(methylcyclopentadienyl)hafnium as a radical, in the gas", "ligands": {"MeCp": "methylcyclopentadienyl", "OH": "hydroxo"}, "about": "Each species is calculated as one uncharged molecule in vacuum, in its lowest form found, whatever its form in a real solid, liquid or vapour. Molecules are chosen to fill series, and some have never been made.", "series": ["Loss of OH from M(MeCp)(OH)3 as a radical, in the gas", "Loss of X from Hf(MeCp)X3 as a radical, in the gas", "Loss of OH from Hf(OH)3Z as a radical, in the gas"], "method": {"program": "The DFT code, in Gaussian basis sets, with all electrons and scalar relativity (X2C).", "structures": "Shapes, conformers and spins were searched with the learned potential OrbMol-v2. The lowest few of each spin were then relaxed in PBE0-D3(BJ), which also gave the harmonic vibrations. That used x2c-TZVPPall on C and H, and the energies' basis on other atoms.", "energies": "Single points on those structures, each with a search for lower electronic states, in x2c-TZVPPall (quadruple zeta from K on) with added diffuse functions, and with no counterpoise correction. Open shells are unrestricted, and so is a singlet where that lowers it. Each species has the spin that is lowest in ωB97M-V, which is the main method. ωB97M(2) is a double hybrid. Its second-order term can fail badly for a partly filled d shell, above all in the first row.", "CCSD(T)": "On restricted Hartree–Fock orbitals, in x2c-TZVPPall, plus MP2's change on going to x2c-QZVPPall with added diffuse functions. Hf to Hg instead have cc-pwCVTZ-PP and cc-pwCVQZ-PP, with core potentials. The valence is correlated, with any shells just under it, and the rest is frozen. It isn't extrapolated to a complete basis.", "thermal_terms": "An ideal gas at 1 bar, of rigid rotors with PBE0-D3(BJ)'s unscaled harmonic vibrations. The entropy of modes under about 100 cm⁻¹ is damped by Grimme's formula. Only one conformer counts, so entropies and free energies of floppy molecules are rough. All the methods share these terms, and the spin–orbit shift.", "charges_and_bond_orders": "Intrinsic charges and spin populations come from the DFT code's own form of intrinsic atomic orbitals, and bond orders are Wiberg–Mayer indices in similar orbitals.", "spin_orbit_coupling": "Its shift is that of self-consistent two-component PBE0, in a triple-zeta basis with spin–orbit core potentials on heavy atoms. A light degenerate radical has its first-order lowering instead, and a free F, Cl or Br atom has its hydride's shift plus that lowering (an atom's from the DFT code's built-in PBE atom)."}, "check_against_measurements": "This reaction counts as unchecked, as the check had too few cases like it. On 30 measured transition metals' bond enthalpies (nearly all to F, Cl or methyl, and none of them to Zr or Hf), ωB97M-V is off by a mean of 18 kJ/mol (4.8%), and passes the marks that were set beforehand.", "check_of_the_search": "Of 139 random reactions that were searched again, with 2.5 times the effort and other random starts, 0 of 263 species and 2 of 32 saddles came out over 4 kJ/mol lower. The largest fall in a barrier was 41 kJ/mol (13%). The reaction enthalpies moved by a mean of 0.1 kJ/mol (0.04%). That leaves out 1 whose repeat hadn't ended.", "products_less_reactants": {"enthalpy_at_298_K_kJ_per_mol": {"ωB97M-V": 517.8, "PBE0-D3(BJ)": 499.2, "r²SCAN-D4": 504.5, "ωB97M(2)": 518.0, "CCSD(T)": 520.1}, "agreement": "The 5 values agree on its sign. They span 21 kJ/mol, or 4% of ωB97M-V's.", "its_parts_kJ_per_mol": {"ωB97M-V electronic energy": 526.9, "spin–orbit shift": -0.8, "PBE0-D3(BJ) zero-point energy": -12.5, "heating to 298 K": 4.2}, "PBE0-D3(BJ)_entropy_at_298_K_J_per_mol_K": 157, "ωB97M-V_Gibbs_energy_at_1_bar_kJ_per_mol": {"298 K": 471, "500 K": 440, "700 K": 410}, "D3(BJ)_dispersion's_part_of_PBE0's_value_kJ_per_mol": 6.6}, "the_broken_bond_in_PBE0-D3(BJ)": {"ligand": "OH", "distances_Å": {"Hf–O": 1.963}, "bond_order": 0.93, "relaxed_force_constant_N_per_m": 293, "ligand's_intrinsic_charge_e": -0.43, "ligand's_Bader_charge_e": -0.68, "electronic_energy_to_part_the_unrelaxed_fragments_kJ_per_mol": 543, "their_relaxation_afterwards_kJ_per_mol": {"the rest": -35, "the ligand": -1}}, "ceilings_on_the_rate": {"method": "A rough ceiling, as no path was searched: the equilibrium constant, times the rate at which the two products would rejoin if every collision of hard spheres 5 Å across did so, and at most kT/h. A barrier to rejoining, a change of spin or the need to line up makes the real rate lower, perhaps by powers of ten. It's the forward rate alone, in the high-pressure limit, so a small molecule at a reactor's pressure can be far slower, and a surface far faster. The rates aren't checked against measurements, and an error of 10 kJ/mol changes one 8-fold at 300 °C. The methods share their entropies, whose error can be tenfold too, and isn't in the spread.", "200 °C": {"log10_of_the_rate_per_s": {"ωB97M-V": -39.1, "PBE0-D3(BJ)": -37.0, "r²SCAN-D4": -37.6, "ωB97M(2)": -39.1, "CCSD(T)": -39.3}, "spread_across_methods_in_powers_of_ten": 2.3, "in_ωB97M-V": {"set_by": "the products' parting", "ΔH_kJ_per_mol": 517, "log10_of_the_prefactor_of_exp(−ΔH/RT)_per_s": 18.0}}, "300 °C": {"log10_of_the_rate_per_s": {"ωB97M-V": -29.2, "PBE0-D3(BJ)": -27.5, "r²SCAN-D4": -28.0, "ωB97M(2)": -29.2, "CCSD(T)": -29.4}, "spread_across_methods_in_powers_of_ten": 1.9, "in_ωB97M-V": {"set_by": "the products' parting", "ΔH_kJ_per_mol": 516, "log10_of_the_prefactor_of_exp(−ΔH/RT)_per_s": 17.9}}, "400 °C": {"log10_of_the_rate_per_s": {"ωB97M-V": -22.2, "PBE0-D3(BJ)": -20.8, "r²SCAN-D4": -21.2, "ωB97M(2)": -22.3, "CCSD(T)": -22.4}, "spread_across_methods_in_powers_of_ten": 1.6, "in_ωB97M-V": {"set_by": "the products' parting", "ΔH_kJ_per_mol": 515, "log10_of_the_prefactor_of_exp(−ΔH/RT)_per_s": 17.7}}}, "species": [{"species": "Hf(MeCp)(OH)3", "name": "trihydroxo(methylcyclopentadienyl)hafnium", "formula": "C6H10HfO3", "spin": "singlet", "starts_relaxed": {"by the learned potential": 32, "by DFT, until clearly higher": 3}, "in_PBE0-D3(BJ)": {"bonds_to_the_centre": [{"ligand": "MeCp", "count": 1, "binds": "by 5 of its 5 possible donor atoms", "distances_Å": {"Hf–C": [2.506, 2.507, 2.51, 2.519, 2.547]}, "sum_of_those_bonds'_orders": 1.07, "ligand's_intrinsic_charge_e": -0.36}, {"ligand": "OH", "count": 2, "distances_Å": {"Hf–O": 1.934}, "bond_order": 1.0, "relaxed_force_constant_N_per_m": 295, "ligand's_intrinsic_charge_e": -0.39}, {"ligand": "OH", "count": 1, "distances_Å": {"Hf–O": 1.963}, "bond_order": 0.93, "relaxed_force_constant_N_per_m": 293, "ligand's_intrinsic_charge_e": -0.43}], "angles_degrees": {"MeCp–Hf–O": [109, 116, 117], "O–Hf–O": [102, 106]}, "centre's_charge_e": {"intrinsic": 1.56, "Bader": 2.58}, "dipole_moment_D": 1.26, "highest_filled_level_eV": -6.86, "orbital_gap_eV": 6.54, "zero_point_energy_kJ_per_mol": 392.3, "entropy_at_298_K_J_per_mol_K": 486, "strongest_harmonic_infrared_bands_[cm⁻¹,km/mol]": [[219, 145], [366, 322], [450, 159], [3964, 115], [4018, 291]], "atoms_Å": "Hf 0.000 0.000 0.000; C -0.916 -1.869 -1.403; C -1.236 -2.226 -0.072; C -2.605 -2.358 0.503; C -0.015 -2.446 0.600; C 1.049 -2.256 -0.313; C 0.489 -1.903 -1.555; H -1.633 -1.615 -2.171; H -2.569 -2.405 1.591; H -3.228 -1.507 0.228; H -3.084 -3.271 0.143; H 0.084 -2.718 1.641; H 2.102 -2.342 -0.091; H 1.036 -1.672 -2.456; O 0.626 1.217 -1.366; H 0.772 1.362 -2.294; O -1.787 0.636 0.503; H -2.042 1.505 0.806; O 1.156 0.421 1.494; H 1.624 0.065 2.241"}}, {"species": "Hf(MeCp)(OH)2", "name": "dihydroxo(methylcyclopentadienyl)hafnium", "formula": "C6H9HfO2", "spin": "doublet", "⟨S²⟩_in_ωB97M-V": 0.752, "starts_relaxed": {"by the learned potential": 32, "by DFT, until clearly higher": 1}, "in_PBE0-D3(BJ)": {"bonds_to_the_centre": [{"ligand": "MeCp", "count": 1, "binds": "by 5 of its 5 possible donor atoms", "distances_Å": {"Hf–C": [2.454, 2.458, 2.472, 2.527, 2.538]}, "sum_of_those_bonds'_orders": 1.2, "ligand's_intrinsic_charge_e": -0.4}, {"ligand": "OH", "count": 2, "distances_Å": {"Hf–O": 1.923}, "bond_order": 1.04, "relaxed_force_constant_N_per_m": 314, "ligand's_intrinsic_charge_e": -0.38}], "angles_degrees": {"MeCp–Hf–O": [120, 128], "O–Hf–O": [113]}, "centre's_charge_e": {"intrinsic": 1.14, "Bader": 2.03}, "centre's_intrinsic_spin_population": 0.98, "dipole_moment_D": 0.81, "highest_filled_level_eV": -4.15, "orbital_gap_eV": 3.12, "zero_point_energy_kJ_per_mol": 357.2, "entropy_at_298_K_J_per_mol_K": 459, "strongest_harmonic_infrared_bands_[cm⁻¹,km/mol]": [[186, 186], [258, 123], [662, 128], [4025, 163], [4043, 194]], "atoms_Å": "Hf 0.000 0.000 0.000; C -2.494 0.200 0.353; C -2.221 0.909 -0.827; C -2.428 2.369 -1.055; C -1.701 -0.019 -1.769; C -1.720 -1.307 -1.174; C -2.174 -1.167 0.154; H -2.861 0.632 1.273; H -3.367 2.547 -1.585; H -2.474 2.913 -0.111; H -1.624 2.798 -1.655; H -1.426 0.209 -2.788; H -1.384 -2.223 -1.638; H -2.301 -1.960 0.875; O 0.509 1.632 0.882; H 0.381 2.493 1.263; O 1.467 -1.210 -0.222; H 2.161 -1.844 -0.357"}}, {"species": "OH", "name": "hydroxyl radical", "formula": "HO", "smiles": "[OH]", "spin": "doublet", "⟨S²⟩_in_ωB97M-V": 0.753}], "run_times": ["search over shapes, conformers and spins, with the learned potential OrbMol-v2, 3 runs (2 to 20 atoms): 14 to 176 s each on 4 vCPUs (AMD EPYC, Intel Xeon).", "PBE0-D3(BJ) relaxations and vibrations, in the DFT code, 2 runs (18 to 20 atoms): 657 to 829 s each on 8 vCPUs (AMD EPYC).", "single points in four functionals, with PBE0's charges and bond orders, in the DFT code, 2 runs (18 to 20 atoms): 262 to 395 s each on 8 vCPUs (AMD EPYC).", "PBE0-D3(BJ) relaxations and vibrations, in the DFT code (2 atoms): 5 s on 4 vCPUs (AMD EPYC).", "single points in four functionals, with PBE0's charges and bond orders, in the DFT code (2 atoms): 8 s on 4 vCPUs (AMD EPYC).", "PBE0 single points without and with spin–orbit coupling, in the DFT code, 2 runs (18 to 20 atoms): 30 to 143 s each on 8 vCPUs (AMD EPYC).", "CCSD(T) in a triple-zeta basis, and MP2 in a quadruple-zeta one, in the DFT code (20 atoms): 25 s on one H100.", "CCSD(T) in a triple-zeta basis, and MP2 in a quadruple-zeta one, in the DFT code (18 atoms): 59 s on one H200.", "PBE0 single points without and with spin–orbit coupling, in the DFT code (2 atoms): 4 s on 4 vCPUs (AMD EPYC).", "CCSD(T) in a triple-zeta basis, and MP2 in a quadruple-zeta one, in the DFT code (2 atoms): 3 s on 4 vCPUs (AMD EPYC).", "PBE0-D3(BJ) single points of the two unrelaxed fragments, in the DFT code (18 atoms): 29 s on 8 vCPUs (AMD EPYC)."]}